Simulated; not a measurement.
{"formula": "K3InCr2Cl9", "space_group": "P-3m1", "property": "relaxed structure and formation energy", "method": {"name": "r²SCAN+U+rVV10 (U = 1 eV on Cr)", "program": "dft", "known_error": "On oxides and halides with a U in our tests, it missed measured formation enthalpies by 0.03 eV per atom and volumes by 2% on average. Its competing phases and elements may have used any of our builds. Put on one zero, their energies agreed within 0.13 meV per atom in nine of ten, but about one magnetic run in fifty ended in another state."}, "notes": ["A learned potential took the relaxation's first steps, and DFT finished it. No distortion of lower symmetry was looked for, except any that an order of spins or orbitals brings, so the crystal may be unstable against one.", "The hull is built from a list of measured and predicted phases of these elements, in the same method. Most of those were relaxed by a learned potential and then loosely by DFT, which in a few left the potential's cell as it was.", "The energies of the metals with a U, and of O₂, F₂ and Cl₂, each have a shift that is fitted to measured formation enthalpies.", "A label such as K1 counts that element's sites, in the structure's order.", "The formation energy is relative to bcc K, fcc In, Cr's fitted energy and Cl₂'s fitted energy.", "Our list of phases has no other structure of this formula, so none was compared.", "r²SCAN+U+rVV10 can choose the wrong magnetic order, or give one to a crystal that really has none."], "caution": "Some of these results are doubtful; see the notes after them.", "structure": {"cell": {"a": 7.117, "c": 8.765}, "sites": [["K", "1a", 0, 0, 0], ["K", "2d", "1/3", "2/3", 0.3197], ["In", "1b", 0, 0, 0.5], ["Cr", "2d", "1/3", "2/3", 0.8427], ["Cl", "3e", 0.5, 0, 0], ["Cl", "6i", 0.1719, 0.8281, 0.6759]], "relaxed_in": "r²SCAN+U+rVV10 (U = 1 eV on Cr)", "before_relaxation": {"source": "a calculated one from the Alexandria database", "space_group": "P-3m1", "cell": {"a": 7.092, "c": 9.749}, "sites": [["K", "1a", 0, 0, 0], ["K", "2d", "1/3", "2/3", 0.2705], ["In", "1b", 0, 0, 0.5], ["Cr", "2d", "1/3", "2/3", 0.8481], ["Cl", "3e", 0.5, 0, 0], ["Cl", "6i", 0.1732, 0.8268, 0.7134]]}}, "values": {"formation_energy_eV_per_atom": -1.653, "energy_above_hull_meV_per_atom": 75, "band_gap_eV": 0.0, "states_at_fermi_level_per_eV_per_atom": 0.08, "unenhanced_sommerfeld_coefficient_mJ_per_K2_per_mol_of_atoms": 0.19, "density_g_per_cm3": 2.83, "volume_Å3_per_atom": 25.63, "magnetic_order": "antiferromagnetic", "kind_of_order_is_decided_in_this_method": true, "net_moment_μB_per_formula_unit": 0.0, "dimensions_of_bonding": 3, "is_polar": false, "nearest_neighbours_Å": {"Cr–Cl": 2.47, "In–Cl": 2.62, "K–Cl": 3.47}, "neighbours": {"K1": "12 Cl (6 at 3.54 and 6 at 3.56 Å) [KCl₁₂ cuboctahedron]", "K2": "12 Cl (3 at 3.47, 6 at 3.56 and 3 at 3.70 Å) [KCl₁₂ cuboctahedron]", "In": "6 Cl at 2.62 Å [InCl₆ octahedron]", "Cr": "6 Cl at 2.47 Å [CrCl₆ octahedron]", "Cl1": "2 Cr at 2.47 Å (180° apart) and 4 K (2 at 3.47 and 2 at 3.56 Å)", "Cl2": "1 Cr at 2.47 Å, 1 In at 2.62 Å (Cr–Cl–In 180°) and 4 K (1 at 3.54, 2 at 3.56 and 1 at 3.70 Å)"}, "lowest_mixture_of_other_formulas": [{"formula": "KCrCl3", "space_group": "P2_1/c", "share_of_atoms": 0.667, "formation_energy_eV_per_atom": -1.746, "structure_is_from": "our own calculations"}, {"formula": "KInCl3", "space_group": "P-3", "share_of_atoms": 0.333, "formation_energy_eV_per_atom": -1.691, "structure_is_by_analogy": true}], "energy_above_that_mixture_meV_per_atom": 75}, "notes_on_the_results": {"notes": ["The states at the Fermi level are averaged over about 0.1 eV. Its bands overlap so little that this average may be what gives it most of them, so they and the Sommerfeld coefficient are only rough.", "The crystal's relaxation moved far from the starting structure.", "Through its 6 Cl, In shares corners with 6 Cr. Through its 6 Cl, Cr shares corners with 3 In and 3 Cr (Cr–Cl–Cr 180°). That count leaves out K.", "Occupations of the d shells' natural orbitals, out of 1 for each spin, with U = 1 eV on Cr: Cr, majority 0.99 × 3, 0.68 × 2 and minority 0.12 × 2, 0.04 × 3.", "The electrons with a U may settle in several states, and this is the lowest that a search found in this cell.", "It has no gap, as the valence and conduction bands overlap, by at least 0.12 eV.", "The crystal comes out as a metal with its U, which suits insulators: a U favours moments, and an order of charges or orbitals that would open a gap can be missed."]}, "run_times": {"relaxation_and_ground_state": ["The learned potential PET-OMat, first guess at the structure, which DFT may not use (15 atoms): 10 s on 4 vCPUs (AMD EPYC).", "r²SCAN+U+rVV10 single point, 14 runs (15 atoms, spin-polarised): from 35 s (36 k-points) to 2.3 min (48 k-points, light settings) on 4 vCPUs (Intel Xeon), summing to 15 min.", "r²SCAN+U+rVV10 single point, 33 runs (spin-polarised): from 8 s (15 atoms, 48 k-points, light settings) to 80 s (30 atoms, 135 k-points) on 16 vCPUs, summing to 12 min.", "r²SCAN+U+rVV10 search for the lowest filling of the orbitals, 3 runs (spin-polarised, light settings): from 2.4 min (30 atoms, 4 k-points) to 4.4 min (15 atoms, 9 k-points) on 4 vCPUs (Intel Xeon), summing to 9.5 min.", "r²SCAN+U+rVV10 relaxation, 15 runs (spin-polarised): from 40 s (30 atoms, 60 k-points, 2 steps) to 10 min (30 atoms, 60 k-points, 18 steps) on 16 vCPUs, summing to 37 min.", "r²SCAN+U+rVV10 single point with band energies, 2 runs (30 atoms, 128 k-points, spin-polarised): 95 s (bands at 35 k-points) and 5.3 min (bands at 104 k-points) on 16 vCPUs (Intel Xeon).", "Together these used 17 vCPU-hours."]}}